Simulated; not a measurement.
{"formula": "Ca5MgPd6", "space_group": "Immm", "property": "electric field gradients and quadrupole couplings", "method": {"name": "r²SCAN", "program": "our DFT code", "known_error": "In our tests on 74 crystals, 83 quadrupole couplings of various elements lay typically 10% from the measured ones, and within 25% four times in five, though small ones can be far off."}, "notes": ["The gradients are for atoms at rest. Vzz is the tensor's principal value of largest size. A coupling is the size of eQVzz/h, for the isotope's tabulated quadrupole moment Q (Stone, IAEA, INDC(NDS)-0833, 2021). A site's number counts its element's sites in the structure's order."], "caution": "Some of these results are doubtful; see the notes after them.", "structure": {"cell": {"a": 4.87, "b": 6.92, "c": 14.624}, "sites": [["Ca", "2a", 0, 0, 0], ["Ca", "4i", 0, 0, 0.3316], ["Ca", "4j", 0.5, 0, 0.1653], ["Mg", "2d", 0.5, 0, 0.5], ["Pd", "4h", 0, 0.2264, 0.5], ["Pd", "8l", 0, 0.2651, 0.1572]], "relaxed_in": "r²SCAN", "starting_structure": "a calculated one from the Alexandria database"}, "values": {"sites": {"Ca1": {"Vzz_1e21_V_per_m2": -1.36, "asymmetry": 0.02, "isotope": "43Ca", "quadrupole_coupling_size_MHz": 1.34, "highest_NQR_line_MHz": 0.287}, "Ca2": {"Vzz_1e21_V_per_m2": 0.6, "asymmetry": 0.3, "isotope": "43Ca", "quadrupole_coupling_size_MHz": 0.588, "highest_NQR_line_MHz": 0.125}, "Ca3": {"Vzz_1e21_V_per_m2": null}, "Mg": {"Vzz_1e21_V_per_m2": -0.26, "asymmetry": 0.41, "Vzz_axis": "along c", "isotope": "25Mg", "quadrupole_coupling_size_MHz": 1.25, "highest_NQR_line_MHz": 0.364}, "Pd1": {"Vzz_1e21_V_per_m2": -3.5, "asymmetry": 0.99, "isotope": "105Pd", "quadrupole_coupling_size_MHz": 55.9, "highest_NQR_line_MHz": 14.8}, "Pd2": {"Vzz_1e21_V_per_m2": -3.73, "asymmetry": 0.05, "isotope": "105Pd", "quadrupole_coupling_size_MHz": 59.5, "highest_NQR_line_MHz": 17.8}}}, "ground_state": {"method": "r²SCAN", "program": "our DFT code", "energy_above_hull_meV_per_atom": 36, "magnetic_order": "none"}, "notes_on_the_results": {"notes": ["In 10²¹ V/m², Vzz comes out as +0.12 (asymmetry 0.88) at Ca3. That isn't given as a value, since it changes much with the k-points.", "At Mg, a coarser mesh of k-points changes the gradient by 6%.", "The gradient at Pd1 and Pd2 is what is left of large parts that cancel. In our repeats of gradients over 0.3 × 10²¹ V/m² that passed our other checks, our DFT code's and VASP's sizes differed by over a quarter at 3 of 36 sites of Pd and 12 of 55 of Pt.", "At Ca1, Ca2, Pd1 and Pd2, a coarser mesh of k-points may change the gradient by up to a quarter, or by 0.04 × 10²¹ V/m² where it is small.", "Where the asymmetry is near 1, Vzz's sign and axis say little."]}, "run_times": {"this_property": ["Our DFT code, r²SCAN single point with electric field gradients, 2 runs (12 atoms): 8 s (360 k-points) and 18 s (960 k-points) on 16 vCPUs (AMD EPYC)."]}}